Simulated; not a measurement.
{"formula": "K3Bi2(AsO4)3", "space_group": "C2/c", "property": "Bader charges", "method": {"name": "r²SCAN, with Bader's analysis of the density", "program": "our DFT code", "known_error": "In our tests on over 100 crystals, our DFT code's and VASP's mean charges of an element differed by 0.01 e in the median, and by about 0.3 e at most, in perchlorates, where our DFT code's match a calculation with all the electrons."}, "notes": ["A Bader charge is not an oxidation state: in a salt it's usually smaller, and in an alloy it also counts how the atoms share the space.", "Our own script averages the atoms' charges, and gives any maximum of the density on a bond between two like atoms of a non-metal or metalloid to those atoms.", "The values leave out spin–orbit coupling.", "The remaining notes are on the crystal's structure and ground state.", "With spin–orbit coupling a gap in r²SCAN is usually too narrow, so it needn't be nearer the real one than the gap without."], "caution": "The crystal's structure or ground state is in some doubt; see the notes after the results.", "structure": {"cell": {"a": 14.01, "b": 13.782, "c": 7.026, "beta": 114.52}, "sites": [["K", "4a", 0, 0, 0], ["K", "4e", 0, 0.223, 0.25], ["K", "4e", 0, 0.4823, 0.25], ["Bi", "8f", 0.2361, 0.3553, 0.1654], ["As", "4e", 0, 0.7438, 0.25], ["As", "8f", 0.2429, 0.3921, 0.6398], ["O", "8f", 0.0678, 0.3339, 0.9517], ["O", "8f", 0.0739, 0.1852, 0.6705], ["O", "8f", 0.1464, 0.0655, 0.365], ["O", "8f", 0.168, 0.4814, 0.6692], ["O", "8f", 0.1721, 0.3343, 0.4084], ["O", "8f", 0.2301, 0.1876, 0.1565]], "relaxed_in": "r²SCAN", "starting_structure": "a measured one from the Crystallography Open Database"}, "values": {"mean_charges_e": {"K": 0.87, "Bi": 2.08, "As": 2.8, "O": -1.26}, "mean_basin_volumes_Å3": {"K": 18.8, "Bi": 18.3, "As": 7.9, "O": 16.0}}, "ground_state": {"method": "r²SCAN", "program": "our DFT code", "energy_above_hull_meV_per_atom": 0, "magnetic_order": "none"}, "notes_on_the_results": {"notes": ["The remaining notes are on the crystal's structure and ground state.", "The ground state's band edges weren't searched for again with spin–orbit coupling, so its gap with that may be too wide.", "Without spin–orbit coupling, a wide gap in r²SCAN of an oxide of Bi is typically within about 10% of the measured edge of absorption."]}, "run_times": {"this_property": ["Our DFT code, r²SCAN single point with Bader charges (40 atoms, 75 k-points): 31 s on 16 vCPUs (AMD EPYC)."]}}